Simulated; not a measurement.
{"formula": "Ca3GeBr2", "space_group": "Immm", "property": "effective masses", "method": {"name": "r²SCAN+rVV10 without spin–orbit coupling or phonons, as the bare bands' conductivity masses, averaged over each edge's carriers at 300 K", "program": "The DFT code and BoltzTraP2 26.3.1"}, "notes": ["A carrier's mass is the harmonic mean over directions.", "The distance to the next band is the least at one k-point, among the states within 0.1 eV of the edge.", "Coordinates of k are in the reciprocal axes of the conventional cell."], "caution": "Some of these results are doubtful; see the notes after them.", "values": {"electron_mass_mₑ": 0.38, "electron_masses_by_direction_mₑ": {"along a": 0.23, "along c": 0.38, "along b": 0.93}, "electron_density_of_states_mass_mₑ": 0.45, "effective_density_of_conduction_states_at_300_K_per_cm3": 7.5e+18, "conduction_bottom_at": "zone-boundary point k = (0, 0, 1)", "distance_to_the_next_conduction_band_eV": 0.72, "hole_mass_mₑ": 0.44, "hole_masses_by_direction_mₑ": {"along a": 0.17, "along b": 1.4, "along c": 2.8}, "hole_density_of_states_mass_mₑ": 0.75, "effective_density_of_valence_states_at_300_K_per_cm3": 1.6e+19, "valence_top_at": "Γ", "distance_to_the_next_valence_band_eV": 0.95}, "structure": {"cell": {"a": 4.353, "b": 5.88, "c": 13.346}, "sites": [["Ca", "2a", 0, 0, 0], ["Ca", "4i", 0, 0, 0.3592], ["Ge", "2d", 0.5, 0, 0.5], ["Br", "4j", 0.5, 0, 0.181]], "relaxed_in": "r²SCAN+rVV10", "starting_structure": "a calculated one, made by putting other elements into a structure from the Materials Project or the Crystallography Open Database and relaxing it with the learned potential PET-OMat"}, "ground_state": {"method": "r²SCAN+rVV10", "program": "dft", "energy_above_hull_meV_per_atom": 18, "magnetic_order": "none"}, "notes_on_the_results": {"notes": ["The gap of these bands, 0.29 eV, is well under HSE06's with spin–orbit coupling, 0.60, so a light band's mass is probably too light.", "The remaining notes are on the crystal's structure and ground state.", "In r²SCAN+rVV10, a gap as narrow as this crystal's is often half the real one, or less."], "on_the_method": {"known_error": "These bands' gap is far from HSE06's, which our tests don't cover, and a light band's mass can then be off by a factor of two or more."}}, "run_times": {"this_property": ["r²SCAN+rVV10 single point with band energies (6 atoms, 144 k-points, bands at 65 k-points): 8 s on 4 vCPUs (Intel Xeon).", "r²SCAN+rVV10 single point with band energies, 5 runs (6 atoms, 144 k-points): from 5 s (bands at 320 k-points) to 15 s (bands at 191 k-points) on 16 vCPUs, summing to 42 s.", "BoltzTraP2, band interpolation and Boltzmann transport (6 atoms, 3 bands, 728 irreducible k-points): 24 s on 4 vCPUs (Intel Xeon).", "Together these used 13 vCPU-minutes."]}}